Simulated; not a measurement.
{"formula": "TiO2", "space_group": "P4_2/mnm", "property": "large polarons", "method": {"name": "r²SCAN, by Fröhlich's model and Feynman's solution of it, from the band masses, the Born charges and the vibrations at Γ", "program": "dft", "known_error": "In our tests on six simple semiconductors and halides, the electrons' coupling lay within 20% of the value that follows from measurements in five (listed by Devreese, arXiv:cond-mat/0004497) and was half of it in CuCl (whose measured phonon we took from memory), and holes, edges of d or f bands and compounds of Pb, Bi or Po weren't tested."}, "notes": ["Masses are in electron masses, at the polar phonons' energy from each band edge, and α is the Fröhlich coupling. The model leaves out short-range forces, which can trap a carrier whatever its α.", "The remaining notes are on the crystal's structure and ground state.", "A real form can lie above another if it is made at high pressure or temperature. DFT can also misrank two forms, as r²SCAN puts rutile above anatase, and hcp Co above bcc.", "The gap in r²SCAN is typically 20 to 30% too narrow, by our tests."], "caution": "Some of these results are doubtful; see the notes after them.", "structure": {"cell": {"a": 4.597, "c": 2.953}, "sites": [["Ti", "2a", 0, 0, 0], ["O", "4f", 0.3046, 0.3046, 0]], "relaxed_in": "r²SCAN", "starting_structure": "a measured one from the Crystallography Open Database"}, "values": {"electron_frohlich_coupling": null, "electron_polaron_binding_meV": null, "electron_polaron_mass_m_e": null, "hole_frohlich_coupling": 2.56, "hole_polaron_binding_meV": 246, "hole_polaron_mass_m_e": 3.6, "mean_longitudinal_polar_phonon_meV": 93}, "ground_state": {"method": "r²SCAN", "program": "dft", "energy_above_hull_meV_per_atom": 14, "magnetic_order": "none"}, "notes_on_the_results": {"notes": ["ε∞ is 7.00 and ε₀ is too large to be sure of, and 1/ε∞ − 1/ε₀, as a mean over directions, is 0.141. The longitudinal polar modes that screen most lie at about 97 meV.", "Electrons, at Γ: the conductivity mass is 1.2, and α uses ⟨√m⟩² = 1.2. Summed over the polar modes, α is 1.92, and with a mean phonon of 93 meV the length √(ħ/2mω) is 5.8 Å. That is only a few atomic spacings, so the model's values are rough. The polaron is bound by 182 meV, and its mass is 1.9. With the band's anisotropy, the coupling adds to the polaron's mass, to first order, as α = 2.49 would in a round band. By direction and band, the masses run from about 0.62 to 7.5 or more, so one mass stands for them only roughly. The band is no ellipsoid, and by a rough estimate its warping could change the polaron's mass by over a fifth. None of these numbers for the electrons counts as a value, since in r²SCAN another valley at M, or a flat stretch of the band, lies within 0.05 eV of their edge, and the model leaves that out.", "Holes, at Γ: the conductivity mass is 2.1, and α uses ⟨√m⟩² = 2.2. Summed over the polar modes, α is 2.56, and with a mean phonon of 93 meV the length √(ħ/2mω) is 4.3 Å. The polaron is bound by 246 meV, and its mass is 3.6. So heavy a carrier, with so short a length, may really be a small polaron, which this model doesn't describe.", "Each band within 0.12 eV of an edge is calculated out to 0.4 Å⁻¹ from it, and interpolated smoothly between the calculated directions. The conductivity mass is from the carriers' mean squared speed in those bands, by Boltzmann's weights. Their kT is set to two fifths of the phonons' energy, so that a parabolic band's current would be carried at that energy.", "For the coupling and the range of masses, a band is taken as a parabola in each direction, which understates α and the polaron's mass where it flattens further out. Where it doesn't reach the phonons' energy, the parabola is fitted where it comes nearest to that, and is rough. In the coupling, a split-off band counts by its Boltzmann factor at 300 K, or is left out if it's over 0.04 eV away and flat in some direction. A polaron's mass is the conductivity mass times the factor that Feynman's whole solution gives for the ellipsoid that best fits its band.", "The remaining notes are on the crystal's structure and ground state.", "The crystal lies 14 meV per atom above another structure of this formula, a measured one (COD 7206075) in space group I4_1/amd."]}, "run_times": {"this_property": ["r²SCAN DFPT Γ-point phonons, permittivity and Born charges with their ground state (6 atoms, 216 k-points, 288-point k-mesh for the field's response in a reduced basis): 2.3 min on 4 vCPUs (Intel Xeon).", "r²SCAN single point with band energies, 4 runs (6 atoms, 144 k-points): from 1 s (bands at 4 k-points) to 4 s (bands at 49 k-points) on 4 vCPUs (AMD EPYC), summing to 9 s.", "Together these used 9.7 vCPU-minutes."]}}